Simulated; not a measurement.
{"formula": "SrLa2Te4", "space_group": "Imma", "property": "refractive index and optical absorption", "method": {"name": "r²SCAN+rVV10 by independent particles, moved to HSE06's gap, without excitons, local fields, phonons or spin–orbit coupling", "program": "dft", "known_error": "In our tests on 54 crystals with direct gaps over 1.2 eV, it missed the refractive index measured below the gap by 3% on average, while Abbe numbers were about a quarter too high, and absorption near the edge was often only half the measured."}, "notes": ["If p, d or f levels of Te form a band edge, spin–orbit coupling mixes them, which can brighten a weak or forbidden transition, though not one that parity forbids, and can shrink the spread between polarisations. r²SCAN+rVV10 misplaces the f levels of La, so the transitions from or to them are unreliable.", "The onsets share the error of HSE06's gap. In our tests on 150 semiconductors to which it gave 1 to 4 eV, HSE06 missed the measured gap by 0.3 eV on average, and was up to about 1 eV too narrow in ionic ones.", "The remaining notes are on the crystal's structure and ground state.", "The gap in r²SCAN+rVV10 is typically 20 to 30% too narrow, by our tests.", "With spin–orbit coupling a gap in r²SCAN+rVV10 is usually too narrow, so it needn't be nearer the real one than the gap without."], "caution": "Some of these results are doubtful; see the notes after them.", "structure": {"cell": {"a": 9.306, "b": 9.302, "c": 12.926}, "sites": [["Sr", "4a", 0, 0, 0], ["La", "4b", 0, 0, 0.5], ["La", "4c", 0.25, 0.25, 0.25], ["Te", "8h", 0, 0.0096, 0.2541], ["Te", "8i", 0.2434, 0.25, 0.5022]], "relaxed_in": "r²SCAN+rVV10", "starting_structure": "a calculated one from the Alexandria database"}, "values": {"refractive_index_at_long_wavelengths": 2.61, "electronic_permittivity": 6.81, "refractive_index_at_589_nm": 3.1, "refractive_index_at_589_nm_by_polarisation": {"along a": 3.05, "along b": 3.01, "along c": 3.24}, "birefringence_at_long_wavelengths": 0.066, "birefringence_at_589_nm": 0.232, "abbe_number": null, "onset_of_direct_absorption_at_1_per_μm_eV": 2.19, "onset_above_band_gap_eV": 0.71, "onset_of_direct_absorption_at_10_per_μm_eV": 2.46, "direct_absorption_at_589_nm_per_μm": 0.44, "efficiency_of_an_ideal_solar_cell_0.5_μm_thick_by_direct_absorption_percent": 15.4}, "ground_state": {"method": "r²SCAN+rVV10", "program": "dft", "energy_above_hull_meV_per_atom": 87, "magnetic_order": "none"}, "notes_on_the_results": {"notes": ["Every transition is moved up by 0.25 eV, which makes the least direct gap 1.49 eV, as in HSE06. That is also its band gap.", "The transition across r²SCAN+rVV10's least direct gap, at Γ, is forbidden or nearly so: its Kane energy 2|p|²/m is under 0.01 eV. The first transition at that point whose mean Kane energy is 1 eV or more lies 0.75 eV higher.", "Direct absorption that is under 1 per μm, but can still matter in a thick piece, begins at the least direct gap of 1.49 eV.", "Some polarisation reaches 1 per μm at 2.18 eV, and at 2.30 eV all of them do, a spread of 0.12 eV. By axis, it is first reached at 2.26 eV along a, 2.30 eV along b and 2.18 eV along c.", "Up to 8 eV, the mean ε₂, smoothed by 0.1 eV, has peaks of 7.4 at 3.0 eV and 9.6 at 5.6 eV.", "Light of 589 nm lies above the direct gap, so the index there is the real part of a complex one, which we haven't tested and which can change fast with the wavelength. The mean index rises by 0.5583 from 656 to 486 nm, for an Abbe number of 3.8, which doesn't count, since the crystal absorbs at or near those wavelengths.", "Sunlight (AM1.5G) offers 29.4 mA/cm² above the band gap of 1.49 eV, of which a film 500 nm thick on a mirror, with no reflection at its front, absorbs 14.3. With only the radiative loss of a perfect absorber with that gap, a film's efficiency would be 15.4%.", "Spin–orbit coupling, which is left out, narrows the least direct gap by 0.27 eV, and may move the onsets by as much. The absorption at 589 nm could then be much stronger.", "The remaining notes are on the crystal's structure and ground state.", "The crystal lies 87 meV per atom above another structure of this formula, one built by analogy in space group I-42d."]}, "run_times": {"this_property": ["HSE06 single point with band energies (14 atoms, 3×3×3 k-mesh, bands at 5 k-points): 18 s on 32 vCPUs (AMD EPYC).", "r²SCAN+rVV10 single point with independent-particle optics (14 atoms, 3×3×3 k-mesh, 248 bands, k·p interpolation between the k-points): 4.3 min on 4 vCPUs (Intel Xeon).", "r²SCAN+rVV10 single point with independent-particle optics (14 atoms, 3×3×3 k-mesh, 1 k-point for the optics, 83 empty bands): 76 s on 4 vCPUs (Intel Xeon).", "Together these used 32 vCPU-minutes."]}}